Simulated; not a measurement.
{"step": "Cu(P(CH3)3)(acac)* + O* → Cu(P(CH3)3)* + CH3C(O)2CHC(CH3)O*", "abbreviations": {"acac": "acetylacetonate, C5H7O2"}, "face": "Cu(111)", "about": "Part of a network of reactions for the thermal atomic layer deposition of Cu on itself. The slab was cut from the crystal at rev-vdW-DF2's lattice (a = 3.608 Å), and is 6.2 Å thick, with its lowest 50% of atoms held. In rev-vdW-DF2's tests of this slab with Cl, CO and an adatom, a finer k-mesh than the energies' moved an energy of adsorption by up to 0.02 eV (1.4%), a wider cell (where the site was the same) by 0.03 eV (2.2%), and more held layers by 0.04 eV (3.0%), where the percentages are of those energies' mean size.", "method": "Plane-wave PAW DFT in our DFT code. rev-vdW-DF2 made the structures and vibrations, from starts that learned potentials proposed, and r²SCAN+rVV10, optB88-vdW and RPBE are single points on those structures. optB88-vdW is close kin to rev-vdW-DF2, so their agreement shows little, and RPBE has no dispersion, so it binds large fragments too weakly. A star marks what is adsorbed. Each fragment is alone in its cell on a clean face, where a film that grows is crowded and rough. Energies are electronic, with no zero-point energy unless they say so. The slab is Cu100, with its lowest 50 atoms held, in a cell of 1.41 nm² by 25 Å, with a dipole correction. Its k-mesh is 2×2 shifted for structures and 3×3 shifted for energies, which are extrapolated from a Gaussian smearing of 0.2 eV. Each energy had a search for lower electronic states. rev-vdW-DF2's also tested for a magnet, and the other methods have spin only where it found one. Wavenumbers are with the slab held still, so by the reduced mass the stretch of a bond to one of its atoms is too low, by up to about half where that atom is much the lighter. Reactants and products are each at their lowest found, and apart, from runs that aren't among those timed here. For a metal complex that any cycle doses, a whole silane, H2, O2, O3 and N2O, that is only among the forms in which it lands from the gas. Atoms count as bonded within 1.22 times the sum of their covalent radii plus 0.1 Å, and hollows of different stacking aren't told apart.", "search": "The learned potential PET-MAD began 64 scans, and refined the lowest. Another learned potential climbed from 32 copies of the lowest tops. DFT tried 1 of the lowest paths, and a lower one may exist. Moves between sites and conformers are taken to be faster than the step. One calculator jumped between all these structures, which is the likely cause of any warning on its trajectory's energy.", "known_errors": ["Against 15 barriers of small molecules on Ru, Rh, Ir and NiAl, derived from measurements (three are those of functionals that match molecular beams, one of them RPBE), the mean absolute error was 0.41 eV (46% of the mean size) in rev-vdW-DF2, 0.50 (55%) in r²SCAN+rVV10, 0.35 (39%) in optB88-vdW and 0.16 (18%) in RPBE. On average rev-vdW-DF2 put the 7 from the gas 0.56 eV (77%) too low, the 5 splittings on the surface 0.29 eV (31%) too low and the 3 recombinations 0.28 eV (22%) too high. In rev-vdW-DF2, 29 differences between them of over 0.2 eV (0.87 on average) were 58% off, and 86% had the right sign. So rev-vdW-DF2 missed our pass mark (0.2 eV and 25%, with differences under 50% off and 85% right in sign). RPBE met it. Trends between faces are barely tested. No measured case had a halogen, a precursor or a large ligand, or was on Mo or a silicide.", "In all 26 whole reactions that were checked against tabulated enthalpies (of metal halides, carbonyls and RuO₄), all four methods put the way from the gaseous precursor to the film too far uphill, by a mean 1.6 to 1.9 eV a molecule (47% to 57% of the mean size). Their spread doesn't show this error, and how it's shared among the steps is unknown.", "A random 162 steps were searched again on PET-MAD alone, about three times as hard and from another seed. In rev-vdW-DF2 its top was over 0.1 eV lower (about 14% of a typical barrier) in 24, and that much higher in 11. Only 10 of the lower ones were converged saddles that lead to the products, and those were at most 0.5 eV lower.", "As a test of the program alone, VASP made r²SCAN+rVV10 single points on the same structures for 1099 steps of smaller fragments without spin. Its barriers differed from our DFT code's by a mean 0.004 eV (0.6% of their mean size), and by at most 0.03."], "outcome": "The top is a saddle that was converged on DFT's forces, with a negative curvature along its mode. DFT relaxations from its two sides gave the structures before and after it. Those could stop at 0.05 eV/Å, so either may be a shelf and no true minimum. It's the highest point of a path of several stages, not all of which DFT followed.", "top_above_the_reactants_eV": {"rev-vdW-DF2": 0.78, "r²SCAN+rVV10": 0.72, "optB88-vdW": 0.85, "RPBE": 1.1, "range": "0.38 eV, 44% of their mean size (0.13 eV without RPBE)"}, "reaction_energy_eV": {"rev-vdW-DF2": 0.63, "r²SCAN+rVV10": 0.54, "optB88-vdW": 0.7, "RPBE": 0.68, "range": "0.16 eV, 25% of their mean size (0.16 eV without RPBE)", "signs": "agree"}, "rates": {"about": "By transition-state theory, at kT/h over the highest in free energy of the top and the two sides, with no tunnelling, diffusion or count of equivalent paths. Where two fragments meet, a constant is per site, and is to be multiplied by both coverages. The adsorbate's atoms vibrate harmonically on a rigid slab, with imaginary modes and those under 50 cm⁻¹ raised to that, which understates the entropy of what is loosely bound.", "°C": [200, 300, 400], "forward": {"rev-vdW-DF2_zero_point_change_to_the_top_eV": 0.0, "rev-vdW-DF2_prefactor_over_the_top_at_300_°C_per_s": "1.2e+11", "log10_rate_constant_per_s": {"rev-vdW-DF2": [2.8, 4.2, 5.2], "r²SCAN+rVV10": [3.5, 4.8, 5.7], "optB88-vdW": [2.0, 3.5, 4.6], "RPBE": [-0.7, 1.4, 2.8], "range": [4.2, 3.4, 2.9], "range_without_RPBE": [1.5, 1.3, 1.1]}}, "backward": {"rev-vdW-DF2_zero_point_change_to_the_top_eV": -0.03, "rev-vdW-DF2_prefactor_over_the_top_at_300_°C_per_s": "1.8e+12", "log10_rate_constant_per_s": {"rev-vdW-DF2": [10.9, 11.2, 11.3], "r²SCAN+rVV10": [10.7, 11.0, 11.2], "optB88-vdW": [10.9, 11.2, 11.3], "RPBE": [8.0, 8.8, 9.3], "range": [2.9, 2.4, 2.0], "range_without_RPBE": [0.2, 0.2, 0.1]}}}, "in_rev-vdW-DF2": {"apart": {"Cu(P(CH3)3)(acac)*": "Cu to 3 Cu; C to 1 Cu", "O*": "O to 3 Cu", "Cu(P(CH3)3)*": "Cu to 3 Cu", "CH3C(O)2CHC(CH3)O*": "O to 3 Cu; O to 2 Cu (×2)"}, "along_the_path": {"before": {"eV_against_the_top_on_the_structures_mesh": -0.21, "parting_Cu1–O7_Å": 1.95, "forming_C6–O29_Å": 1.41, "bonded": "Cu to 3 Cu; O to 2 Cu (×2); C to 1 Cu; O to 1 Cu"}, "top": {"eV_against_the_top_on_the_structures_mesh": 0.0, "parting_Cu1–O7_Å": 2.57, "forming_C6–O29_Å": 1.42, "bonded": "Cu to 3 Cu; O to 2 Cu (×2); C to 1 Cu (×2); O to 1 Cu"}, "after": {"eV_against_the_top_on_the_structures_mesh": -0.08, "parting_Cu1–O7_Å": 3.42, "forming_C6–O29_Å": 1.43, "bonded": "Cu to 3 Cu; O to 2 Cu (×2); C to 1 Cu (×2); O to 1 Cu"}}, "at_the_top": {"bonds_to_the_slab_Å": {"Cu1–Cu(s)": [2.38, 2.4, 2.69], "O7–Cu(s)": [2.01, 2.03], "C8–Cu(s)": [2.35], "C10–Cu(s)": [2.34], "O15–Cu(s)": [2.06], "O29–Cu(s)": [1.98, 2.1]}, "own_bonds_Å": {"C2–C6": 1.53, "C6–O7": 1.42, "C6–C8": 1.55, "C8–C10": 1.41, "C10–C11": 1.51, "C10–O15": 1.32, "Cu1–P20": 2.2, "C16–P20": 1.83, "P20–C21": 1.83, "P20–C25": 1.83, "C6–O29": 1.42}, "bader_charge_e": -1.23, "bader_charges_e": {"Cu1": 0.19, "C2": 0.03, "C6": 0.97, "O7": -1.06, "C8": -0.15, "C10": 0.63, "C11": 0.01, "O15": -1.11, "C16": -0.53, "P20": 1.58, "C21": -0.54, "C25": -0.55, "O29": -1.05}, "work_function_eV": {"clean": 5.04, "with_it": 3.76}, "d_band_centre_of_the_bonded_atoms_when_clean_eV": -2.45, "largest_move_of_a_slab_atom_Å": 0.22, "wavenumbers_cm-1": "41i 38 46 53 70 80 86 97 111 124 140 146 157 183 185 189 205 210 221 224 243 244 246 258 286 342 352 381 405 476 515 527 579 641 647 713 717 771 774 799 823 830 859 884 909 930 935 940 983 987 1035 1052 1104 1169 1267 1271 1290 1312 1327 1337 1387 1389 1400 1403 1405 1407 1411 1422 1423 1427 1428 2911 2926 2930 2937 2943 2966 3002 3008 3014 3016 3024 3025 3026 3030 3036 3045", "structure_Å": "Cu1 0.00 0.00 1.88; C2 0.70 3.43 3.68; H3 1.40 2.79 4.23; H4 -0.30 2.97 3.69; H5 0.65 4.41 4.17; C6 1.14 3.58 2.22; O7 1.14 2.29 1.62; C8 2.55 4.22 2.17; H9 2.54 5.23 2.61; C10 3.79 3.54 2.28; C11 4.93 4.20 3.03; H12 4.95 3.78 4.05; H13 4.82 5.29 3.09; H14 5.90 3.95 2.55; O15 3.99 2.31 1.87; C16 0.42 -0.21 5.33; H17 1.02 -0.67 6.13; H18 0.51 0.88 5.39; H19 -0.64 -0.48 5.48; P20 0.98 -0.79 3.69; C21 0.90 -2.61 3.84; H22 -0.15 -2.93 3.95; H23 1.48 -2.96 4.71; H24 1.30 -3.07 2.93; C25 2.77 -0.44 3.67; H26 3.22 -0.97 2.82; H27 2.95 0.63 3.53; H28 3.25 -0.79 4.60; O29 0.23 4.45 1.56; Cu(s) -1.41 -0.11 -0.05; Cu(s) 1.25 -0.19 -0.14; Cu(s) -0.13 2.00 0.09; Cu(s) 2.46 2.03 0.09; Cu(s) 3.69 4.45 0.13; Cu(s) 5.04 2.12 0.11; Cu(s) -1.33 4.30 0.17; Cu(s) 1.22 4.50 -0.15"}}, "notes": ["Whatever has over nine atoms other than H is in a wider cell than the rest. Each energy is taken against its own cell's clean slab."], "run_times": ["a search for a fragment's poses with the learned potential PET-MAD (128 atoms): 1,781 s on 16 vCPUs (AMD EPYC).", "a search for a step's saddles with the learned potential PET-MAD (129 atoms): 8,109 s on 16 vCPUs (AMD EPYC).", "rev-vdW-DF2 search for a saddle and its ends in our DFT code, with the learned potential PET-MAD choosing the steps (129 atoms): 4,927 s on 16 vCPUs (Intel Xeon).", "rev-vdW-DF2 relaxation of a slab in our DFT code (100 atoms): 52 s on 16 vCPUs (AMD EPYC).", "rev-vdW-DF2 single point on a slab in our DFT code, with a search for lower electronic states, 3 runs (100 to 129 atoms): 39 to 812 s each on 16 vCPUs (AMD EPYC, Intel Xeon).", "r²SCAN+rVV10 single point on a slab in our DFT code, with a search for lower electronic states, 2 runs (100 to 129 atoms): 264 to 447 s each on 16 vCPUs (AMD EPYC).", "optB88-vdW single point on a slab in our DFT code, with a search for lower electronic states, 2 runs (100 to 129 atoms): 161 to 194 s each on 16 vCPUs (AMD EPYC, Intel Xeon).", "RPBE single point on a slab in our DFT code, with a search for lower electronic states, 2 runs (100 to 129 atoms): 99 to 118 s each on 16 vCPUs (AMD EPYC, Intel Xeon).", "searches for saddles and their ends with a learned potential, and not DFT (129 atoms): 31 s on one shared H100.", "rev-vdW-DF2 force constants of an adsorbate by finite differences in our DFT code, 5 runs (129 atoms): 1,153 to 4,168 s each on 16 vCPUs (AMD EPYC, Intel Xeon)."]}